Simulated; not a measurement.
{"formula": "HfZr2Ni3Al3", "space_group": "Amm2", "property": "relaxed structure and formation energy", "method": {"name": "r²SCAN", "program": "dft", "known_error": "On alloys and other crystals with few anions or none in our tests, it missed measured formation enthalpies by 0.05 eV per atom and volumes by 1.5% on average. Its competing phases and elements may have used any of our builds. Put on one zero, their energies agreed within 0.13 meV per atom in nine of ten, but about one magnetic run in fifty ended in another state."}, "notes": ["The values with spin–orbit coupling rest on a further run, with no atom moved. All the others leave it out.", "The hull is built from a list of measured and predicted phases of these elements, in the same method. Most of those were relaxed by a learned potential and then loosely by DFT, which in a few left the potential's cell as it was.", "In our tests the cohesive energies of 22 transition metals missed by 0.4 eV per atom on average, and a compound carries its elements' errors in proportion.", "The states at the Fermi level are averaged over about 0.1 eV.", "A label such as Ni1 counts that element's sites, in the structure's order.", "Our list of phases has no other structure of this formula, so none was compared."], "values": {"formation_energy_eV_per_atom": -0.676, "energy_above_hull_meV_per_atom": 0, "cohesive_energy_eV_per_atom": 5.4, "band_gap_eV": 0.0, "states_at_fermi_level_per_eV_per_atom": 0.37, "unenhanced_sommerfeld_coefficient_mJ_per_K2_per_mol_of_atoms": 0.87, "density_g_per_cm3": 7.26, "volume_Å3_per_atom": 15.7, "magnetic_order": "none", "formation_energy_with_spin_orbit_eV_per_atom": -0.677, "band_gap_with_spin_orbit_eV": 0.0, "states_at_fermi_level_with_spin_orbit_per_eV_per_atom": 0.37, "dimensions_of_bonding": 3, "is_polar": true, "nearest_neighbours_Å": {"Ni–Al": 2.42, "Hf–Ni": 2.69, "Zr–Ni": 2.71}, "neighbours": {"Hf": "5 Ni (4 at 2.69 and 1 at 2.79 Å), 6 Al (2 at 2.92 and 4 at 3.00 Å), 2 Hf at 3.47 Å and 4 Zr (2 at 3.58 and 2 at 3.60 Å)", "Zr": "5 Ni (4 at 2.71 and 1 at 2.81 Å), 6 Al (2 at 2.92, 2 at 3.00 and 2 at 3.01 Å), 4 Zr (2 at 3.47 and 2 at 3.60 Å) and 2 Hf at 3.58 and 3.60 Å", "Ni1": "6 Al (4 at 2.42 and 2 at 2.44 Å), 1 Hf at 2.79 Å and 2 Zr at 2.81 Å", "Ni2": "3 Al (1 at 2.61, 1 at 2.62 and 1 at 2.65 Å), 2 Hf at 2.69 Å and 4 Zr at 2.71 Å", "Al1": "4 Ni (2 at 2.44 and 2 at 2.61 Å), 2 Hf at 2.92 Å, 2 Al at 2.95 Å and 4 Zr at 3.00 Å", "Al2": "4 Ni (2 at 2.42, 1 at 2.62 and 1 at 2.65 Å), 4 Zr (2 at 2.92 and 2 at 3.01 Å), 2 Al at 2.93 and 2.95 Å and 2 Hf at 3.00 Å"}, "shortest_distances_of_other_pairs_Å": {"Ni–Ni": 3.47}, "lowest_mixture_of_other_formulas": [{"formula": "ZrNiAl", "space_group": "P-62m", "share_of_atoms": 0.667, "formation_energy_eV_per_atom": -0.677, "structure_is_from": "the Materials Project"}, {"formula": "HfNiAl", "space_group": "P-62m", "share_of_atoms": 0.333, "formation_energy_eV_per_atom": -0.674, "structure_is_from": "the Materials Project"}], "energy_above_that_mixture_meV_per_atom": 0}, "structure": {"cell": {"a": 3.47, "b": 11.855, "c": 6.871}, "sites": [["Hf", "2a", 0, 0, 0], ["Zr", "4d", 0, 0.2049, 0.3865], ["Ni", "2a", 0, 0, 0.5933], ["Ni", "4e", 0.5, 0.1652, 0.0906], ["Al", "2b", 0.5, 0, 0.3427], ["Al", "4e", 0.5, 0.1237, 0.7159]], "relaxed_in": "r²SCAN", "before_relaxation": {"source": "a calculated one from the Open Quantum Materials Database", "space_group": "Amm2", "cell": {"a": 3.797, "b": 11.414, "c": 6.642}, "sites": [["Hf", "2a", 0, 0, 0], ["Zr", "4d", 0, 0.208, 0.3751], ["Ni", "2a", 0, 0, 0.5892], ["Ni", "4e", 0.5, 0.1638, 0.0829], ["Al", "2b", 0.5, 0, 0.3419], ["Al", "4e", 0.5, 0.1226, 0.7059]]}}, "notes_on_the_results": {"notes": ["DFT reaches this structure both by itself and after a learned potential has taken the relaxation's first steps. No distortion of lower symmetry was looked for, except any that an order of spins or orbitals brings, so the crystal may be unstable against one.", "The formation energy is relative to hcp Hf, ω-Zr (lower in r²SCAN than its usual form), ferromagnetic fcc Ni and fcc Al.", "No lower state came from starting with parallel or opposed spins."]}, "run_times": {"relaxation_and_ground_state": ["The learned potential PET-OMat, first guess at the structure, which DFT may not use (9 atoms): 8 s on 4 vCPUs (Intel Xeon).", "r²SCAN single point, 12 runs (9 atoms): from 15 s (210 k-points, light settings) to 36 s (600 k-points) on 4 vCPUs (Intel Xeon), summing to 4.5 min.", "r²SCAN single point, 4 runs (18 atoms, spin-polarised, light settings): from 15 s (120 k-points) to 36 s (128 k-points) on 16 vCPUs, summing to 87 s.", "r²SCAN relaxation (9 atoms, 256 k-points, 5 steps): 6 s on 16 vCPUs (AMD EPYC).", "r²SCAN relaxation, 2 runs (9 atoms): 14 s (120 k-points, 2 steps) and 27 s (96 k-points, 7 steps) on 4 vCPUs (Intel Xeon).", "r²SCAN single point with band energies (9 atoms, 360 k-points, bands at 265 k-points): 15 s on 16 vCPUs (Intel Xeon).", "r²SCAN single point with density of states (9 atoms, 150 k-points, 1,200-point k-mesh for the density of states): 15 s on 16 vCPUs (Intel Xeon).", "r²SCAN+SOC single point with density of states (9 atoms, 150 k-points, 1,200-point k-mesh for the density of states): 45 s on 16 vCPUs (Intel Xeon).", "Together these used 66 vCPU-minutes."]}}